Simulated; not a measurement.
{"molecule": "MeOCH2CH2OMe", "what": "The cross section and rate for the ionisation of 1,2-dimethoxyethane by electrons, with its polarisability, in the gas", "formula": "C4H10O2", "smiles": "COCCOC", "about": "Each species is calculated as one molecule in vacuum, in its lowest form found. Molecules are chosen to fill series, and some have never been made.", "series": ["The ions of ethers, in the gas"], "method": {"structure": "The lowest form found of the neutral, a singlet, from starts that the learned potential OrbMol-v2 proposed. It was relaxed in ωB97X-D3(BJ), in PySCF.", "cross_section": "The binary-encounter-Bethe (BEB) model of Kim and Rudd (Phys. Rev. A 50, 3954), a formula with no fitted constant, on the binding and kinetic energies of Hartree–Fock orbitals from PySCF 2.15.1. Those are in def2-TZVP. The level with the largest share (99%) of the orbital that ωB97X-D3(BJ)'s ion lacks is moved to ωB97M-V's vertical ionisation energy, as is any that lies above that, and the others keep Hartree–Fock's energies, which are often too deep. The rates depend strongly on those levels, so they're rougher than the peak. It's the total over all the ions that a collision gives, but leaves out excitation followed by autoionisation. Orbitals of like energies are listed together.", "on_G₀W₀'s_levels": "The same sum, on ωB97X-D3(BJ)'s orbitals in that basis, with their binding energies from PySCF's G₀W₀ (density-fitted, by analytic continuation), and with no level moved. Each estimates a band of the photoelectron spectrum, without spin–orbit coupling, though beyond about 20 eV a real band often breaks up into satellites. Levels that DFT puts deeper than 40 eV only keep DFT's energies, and are marked so. A level's make-up is Löwdin's, in the free atoms' orbitals.", "dipole_and_polarisability": "ωB97M-V without its VV10 term, in PySCF, with all electrons in x2c-TZVPPall and diffuse functions. The polarisability is the electronic part alone, from the dipole in small static fields."}, "checks_against_measurements": ["On 13 measured peak cross sections of main-group molecules (etchants, CO2 and halides of Si, Ga, Ge and Sn), BEB on Hartree–Fock's levels is off by a mean of 1.54 Å² (20.6%), and it misses the limits that were set beforehand (20% in values, 50% in their differences, and 85% of those with the right sign). Its mean signed error is -9.8%, and its largest is 3.71 Å². Its differences between related molecules are 38% off, and 10 of the 11 that are clearly not zero have the right sign. On those 13, BEB on G₀W₀'s levels is off by 22.7%, and misses the limits too. On 7 more (alcohols, oxides of nitrogen and C2H2), which are too few to judge, the two are off by 12.5% and 20.6%, or 16.1% and 19.5% with a rough value for SiMe4.", "The rates, and the cross sections away from the peak, aren't checked.", "On 240 measured photoelectron bands up to 20 eV, of 50 small closed-shell molecules with no metal (matched in order), G₀W₀ is off by a mean of 0.24 eV (1.6%) and at most 1.0 eV, which passes the limit of 3% that was set beforehand. On 58 measured first bands of closed shells, many with heavy atoms, G₀W₀ is off by a mean of 0.15 eV (1.3%) and at most 0.5 eV, which passes the limit of 3% that was set beforehand. Radicals' aren't checked.", "On 16 measured polarisabilities (of hydrides, halides, three metallocenes and OsO4), ωB97M-V is off by a mean of 0.31 Å³ (3.6%), which passes the limit of 6% that was set beforehand, as do its trends. Its mean signed error is -2.2%, and its largest is 0.93 Å³. Its differences between related molecules are 11% off, and 23 of the 23 that are clearly not zero have the right sign."], "vertical_ionisation_energy_eV": {"ωB97M-V": 9.87, "PBE0-D3(BJ)": 9.33, "r²SCAN-D4": 8.93, "B2GP-PLYP-D3(BJ)": 9.65, "CCSD(T)": 10.02}, "Hartree–Fock_orbitals_[binding_eV,kinetic_eV,electrons]": [[11.5, 48.8, 2], [11.5, 55.7, 2, "moved to the ionisation energy"], [12.9, 47.8, 2], [13.3, 50.2, 2], [13.7, 40.2, 2], [13.9, 31.6, 2], [15.6, 28.4, 2], [16.2, 38.3, 2], [16.7, 45.8, 2], [17.7, 37.8, 4], [18.2, 42.6, 2], [18.7, 31.9, 2], [22.5, 39.6, 2], [24.0, 43.6, 2], [25.4, 42.1, 2], [27.8, 41.6, 2], [37.5, 67.5, 4], [306.8, 436.0, 8], [559.4, 794.4, 4]], "BEB_cross_section_Å²": {"10 eV": 0.0114, "12 eV": 0.238, "15 eV": 1.08, "20 eV": 3.51, "30 eV": 7.9, "50 eV": 12.0, "70 eV": 13.3, "100 eV": 13.3, "200 eV": 11.0, "500 eV": 6.63, "1000 eV": 4.06}, "its_peak": {"eV": 84, "Å²": 13.4}, "BEB_rate_coefficient_for_Maxwellian_electrons_m³_per_s": {"kT = 2 eV": {"value": 1.7e-16, "with_the_methods'_highest_and_lowest_ionisation_energies": [1.7e-16, 2.5e-16]}, "kT = 3 eV": {"value": 1.7e-15, "with_the_methods'_highest_and_lowest_ionisation_energies": [1.6e-15, 2e-15]}, "kT = 5 eV": {"value": 1.3e-14, "with_the_methods'_highest_and_lowest_ionisation_energies": [1.3e-14, 1.4e-14]}, "kT = 10 eV": {"value": 7.7e-14, "with_the_methods'_highest_and_lowest_ionisation_energies": [7.7e-14, 8.1e-14]}}, "on_G₀W₀'s_levels": {"G₀W₀_levels_[binding_eV,kinetic_eV,electrons,make-up]": [[10.2, 59.1, 2, "73% O 2p"], [10.4, 52.7, 2, "63% O 2p, 28% H 1s"], [11.9, 52.0, 2, "46% O 2p, 27% C 2p"], [12.2, 54.9, 2, "56% O 2p"], [13.0, 40.3, 2, "59% C 2p, 25% H 1s"], [13.2, 32.0, 2, "53% C 2p, 41% H 1s"], [14.8, 28.8, 2, "60% C 2p, 34% H 1s"], [15.2, 36.5, 2, "46% C 2p, 27% H 1s"], [15.7, 47.4, 2, "39% C 2p, 37% O 2p"], [16.0, 33.8, 2, "47% C 2p, 27% O 2p"], [16.4, 37.3, 2, "54% C 2p, 29% O 2p"], [17.0, 43.4, 2, "43% C 2p, 35% O 2p"], [17.1, 29.7, 2, "55% C 2p, 21% H 1s"], [20.3, 39.9, 2, "28% H 1s, 27% C 2p"], [21.5, 45.0, 2, "35% C 2s, 34% H 1s"], [22.8, 43.9, 2, "43% C 2s, 28% H 1s"], [24.7, 43.0, 2, "50% C 2s"], [32.0, 67.4, 4, "58% O 2s"], [280.7, 435.6, 8, "99% C 1s", "DFT's"], [523.0, 793.8, 4, "100% O 1s", "DFT's"]], "BEB_cross_section_Å²": {"12 eV": 0.308, "15 eV": 1.44, "20 eV": 4.42, "30 eV": 9.32, "50 eV": 13.7, "70 eV": 14.9, "100 eV": 14.8, "200 eV": 12.1, "500 eV": 7.25, "1000 eV": 4.43}, "its_peak": {"eV": 81, "Å²": 15.0}, "BEB_rate_coefficient_for_Maxwellian_electrons_m³_per_s": {"kT = 2 eV": 2.3e-16, "kT = 3 eV": 2.1e-15, "kT = 5 eV": 1.6e-14, "kT = 10 eV": 9.2e-14}, "agreement": "Its first level, at 10.19 eV, is 3% above ωB97M-V's vertical ionisation energy. Its peak is 12% above that on Hartree–Fock's levels, and its rate at kT = 3 eV is 29% above theirs."}, "in_ωB97M-V": {"dipole_moment_D": 0.0, "mean_polarisability_Å³": 9.59}, "atoms_in_ωB97X-D3(BJ)_Å": "C 0.000 0.000 0.000; O -1.316 -0.072 -0.499; C -2.269 -0.292 0.520; C -3.642 -0.349 -0.126; O -4.595 -0.569 0.893; C -5.911 -0.641 0.394; H 0.672 0.170 -0.853; H 0.115 0.834 0.719; H 0.294 -0.939 0.507; H -2.242 0.524 1.269; H -2.067 -1.241 1.054; H -3.669 -1.165 -0.875; H -3.844 0.600 -0.660; H -6.026 -1.475 -0.325; H -6.583 -0.811 1.248; H -6.205 0.298 -0.112", "run_times": ["ωB97X-D3(BJ) relaxations of a neutral species, with its vibrations, and its single points in four functionals and with spin–orbit coupling, and its ions at that structure, its Hartree–Fock orbitals and its dipole in small fields, in PySCF (16 atoms): 314 s on 8 vCPUs (AMD EPYC).", "ωB97X-D3(BJ) single points of a neutral and its cation, with the neutral's Hartree–Fock orbitals and G0W0 levels, in PySCF (16 atoms): 60 s on 4 vCPUs (AMD EPYC)."]}